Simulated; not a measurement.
{"formula": "SrPdSn3", "space_group": "I4mm", "property": "dilute substitutional solute", "of": {"solute": "Te"}, "method": {"name": "r²SCAN supercell, relaxed in a fixed cell and corrected for its strain", "program": "dft", "known_error": "In pure non-magnetic metals, plain r²SCAN missed 22 measured heats of solution by 0.13 eV on average and up to 0.5, 32 changes of volume by 0.6 Å³ and up to 3.8, with transition metals' the worst, and 18 bindings with a vacancy by 0.07 eV and up to 0.2, and all three heats at saturation were 0.3 to 0.7 eV too high; no compound was checked."}, "notes": ["One atom of Te took the place of one of Sn or Sr or Pd in a supercell of 50 atoms that repeats every 10.8 Å, and the atoms were relaxed in the fixed cell. Each of four unlike sites was calculated.", "An element's sites are numbered in the order in which the structure lists them.", "The values leave out spin–orbit coupling."], "structure": {"cell": {"a": 4.831, "c": 11.286}, "sites": [["Sr", "2a", 0, 0, 0], ["Pd", "2a", 0, 0, 0.3535], ["Sn", "2a", 0, 0, 0.585], ["Sn", "4b", 0, 0.5, 0.2498]], "relaxed_in": "r²SCAN", "starting_structure": "a measured one from the Crystallography Open Database"}, "values": {"replaces": "Sn", "site": ["Sn", "2a", 0, 0, 0.585], "heat_of_solution_from_its_element_eV": -0.38, "chemical_potential_of_the_replaced_atom_for_that_heat_from_its_element_eV": -0.09, "heat_of_solution_at_saturation_eV": 1.85, "change_of_volume_Å3_per_solute_atom": 7.3}, "ground_state": {"method": "r²SCAN", "program": "dft", "energy_above_hull_meV_per_atom": 0, "magnetic_order": "none"}, "notes_on_the_results": {"notes": ["Its heat of solution on Sn1 is −0.38 eV, counted from trigonal Te (space group P3_121), so dissolving it gives off heat. That is for the growth of the host that favours the solute most, with a chemical potential, counted from the element at 0 K, of −0.09 eV for Sn, in equilibrium with solid SrPdSn₂ (structure by analogy). The heat would be −0.01 eV on Sn2, 1.38 eV on Sr and 1.57 eV on Pd, in the growth that favours each. So those differences needn't be site preferences. The Te prefers the site of Sn1 to that of Pd by 2.04 eV where the host is grown poorest in Sn, the site of Sn1 to that of Sr by 1.67 eV where it is poorest in Sr, and the site of Sn1 to that of Sr by 1.80 eV where it is poorest in Pd. At saturation the heat on Sn1 is 1.85 eV, with chemical potentials, counted from the elements at 0 K, of −2.14 eV for Te and 0.00 eV for Sn, in equilibrium with solid PdSn₂ (structure by analogy) and solid SrTe from the Materials Project. That heat depends on how stable solid PdSn₂ really is, for which only a predicted structure was used. The higher the heat at saturation, the less dissolves.", "With the Te on Sn1, relaxing moves the nearest atoms: 1 Pd by 0.18 Å outwards; 4 Sn by 0.09 Å outwards on average. The Te ends 0.16 Å off the site, and as nearest neighbours has 1 Pd at 2.64 Å and 4 Sn at 3.23 Å. By the cell's stress and the host's bulk modulus, each atom of Te would swell the crystal by 7.3 Å³, or 28% of a mean atom's volume. This state has no moments, and no run started with one on the solute.", "On Sn2 the Te would change the volume by +5.4 Å³, and has 2 Pd at 2.69 Å and 2 Sn at 3.14 to 3.18 Å. On Sr it would change the volume by +5.4 Å³, ends 0.83 Å off the site, and has 1 Pd at 2.80 Å and 3 Sn at 3.15 to 3.21 Å.", "With the Te on Pd, a check fails. One Sr lies 7.8 Å away, about as far as the supercell reaches, yet its bond to one Sn, which is 5.1 Å from the defect, goes from 3.72 to 3.42 Å. So the distortion may be that of the defect and its copies together, and a lone one's may differ. That bears only on a much dearer site's figure.", "No site between the atoms was calculated. Each cell was relaxed again after the Te had been pushed 0.3 Å off its place, so that no symmetry could hold it. That gained no more than 0.02 eV. A lower form may still have been missed. Zero-point motion and the entropy of vibrations are left out."]}, "run_times": {"this_property": ["Choice of a supercell: 4 s on 16 vCPUs (Intel Xeon).", "r²SCAN single point, 11 runs: from 17 s (5 atoms, 1,200 k-points) to 6.0 min (50 atoms, 120 k-points) on 16 vCPUs, summing to 27 min.", "r²SCAN relaxation in a fixed cell, 12 runs (50 atoms, 12 k-points): from 51 s (4 steps) to 2.4 min (13 steps) on 16 vCPUs (AMD EPYC), summing to 16 min.", "Together these used 12 vCPU-hours.", "Its runs, timed or not, include those on the perfect crystal, but not any shared ones behind its elements' energies and its competing phases."]}}